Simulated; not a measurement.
{"formula": "La3BeInS7", "space_group": "P6_3", "property": "spin–orbit splittings at the band edges", "method": {"name": "r²SCAN with spin–orbit coupling", "program": "dft", "known_error": "In our tests on 11 semiconductors with no atom heavier than tellurium, r²SCAN's split-off energies were typically 5% under the measured ones (in Carrier and Wei, arXiv:cond-mat/0403409), while its gaps are usually too narrow, and its spin splittings have had only one test against measurement (Sakano et al., arXiv:1205.3005)."}, "notes": ["The bands, and so the gap, were made self-consistent with spin–orbit coupling, with no atom moved.", "Coordinates of k are in the reciprocal axes of the conventional cell.", "The remaining notes are on the crystal's structure and ground state.", "The gap in r²SCAN is typically 20 to 30% too narrow, by our tests."], "structure": {"cell": {"a": 10.202, "c": 6.213}, "sites": [["La", "6c", 0.1416, 0.3947, 0], ["Be", "2b", "1/3", "2/3", 0.4124], ["In", "2a", 0, 0, 0.2943], ["S", "2b", "1/3", "2/3", 0.759], ["S", "6c", 0.0871, 0.2364, 0.5525], ["S", "6c", 0.1133, 0.5916, 0.282]], "relaxed_in": "r²SCAN", "starting_structure": "a calculated one from the Materials Project"}, "values": {"r²SCAN_gap_without_the_coupling_eV": 2.05, "r²SCAN_gap_with_the_coupling_eV": 2.01, "valence_top_at": "near k = (0, 0, 0.02)", "conduction_bottom_at": "K", "valence_split_off_energy_eV": 0.11, "valence_spin_splitting_meV": 5, "valence_spin_splitting_coefficient_α_eV_Å": 0.12, "conduction_spin_splitting_meV": 0}, "ground_state": {"method": "r²SCAN", "program": "dft", "energy_above_hull_meV_per_atom": 76, "magnetic_order": "none"}, "notes_on_the_results": {"notes": ["Without the coupling, the valence edge at Γ has three levels within 46 meV. With it, the second pair of levels there lies 41 meV lower than the first, and the third 140 meV lower. That fits one threefold level which the crystal field has split, with a split-off energy of 113 meV, though the levels' orbitals weren't examined.", "Without the coupling, the conduction edge isn't a threefold level that lies clear of the other bands, so it gets no split-off energy.", "Spins at the valence edge: the band's two branches lie 5.0 meV apart. The edge lies 0.021 Å⁻¹ from Γ, where time reversal makes them meet, and 1.4 meV higher than the band there. Near Γ they part by 2αk, with a linear coefficient α of 0.12 eV Å along [0 0 1] and next to nothing across it. The spins keep mostly to one axis, along [0 0 1]. Their component along it makes up 100% of their squared length, with each direction of k weighted by its splitting squared. Rashba's pattern makes up 0% of the spins' squared length, with the same weights.", "Spins at the conduction edge: the band's two branches lie within 1 meV of each other. The edge is a valley away from the k-points at which time reversal makes them meet, so it has no linear coefficient."]}, "run_times": {"this_property": ["r²SCAN+SOC single point with band energies (24 atoms, 36 k-points, with a search for the band edges over many further k-points): 3.7 min on 16 vCPUs (AMD EPYC)."]}}